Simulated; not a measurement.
{"formula": "La2Ir4SnGe3", "space_group": "P-4m2", "property": "Bader charges", "method": {"name": "r²SCAN, with Bader's analysis of the density", "program": "our DFT code", "known_error": "In our tests on over 100 crystals, our DFT code's and VASP's mean charges of an element differed by 0.01 e in the median, and by about 0.3 e at most, in perchlorates, where our DFT code's match a calculation with all the electrons."}, "notes": ["Sites are numbered by element in the order of the structure's list, and are given only where an element's atoms differ by 0.05 e or more.", "A Bader charge is not an oxidation state: in a salt it's usually smaller, and in an alloy it also counts how the atoms share the space.", "Our own script averages the atoms' charges, and gives any maximum of the density on a bond between two like atoms of a non-metal or metalloid to those atoms.", "Electrons between the atoms, as in an electride, count as an atom's unless the density has a maximum there.", "The values leave out spin–orbit coupling."], "values": {"mean_charges_e": {"La": 1.64, "Ir": -1.14, "Sn": 0.6, "Ge": 0.23}, "charges_of_unlike_sites_e": {"Ir1": -0.86, "Ir2": -0.87, "Ir3": -1.42, "Ge1": 0.14, "Ge2": 0.28}, "mean_basin_volumes_Å3": {"La": 20.4, "Ir": 22.6, "Sn": 17.3, "Ge": 15.1}}, "structure": {"cell": {"a": 4.305, "c": 10.477}, "sites": [["La", "2g", 0, 0.5, 0.2471], ["Ir", "1a", 0, 0, 0], ["Ir", "1b", 0.5, 0.5, 0], ["Ir", "2g", 0, 0.5, 0.641], ["Sn", "1c", 0.5, 0.5, 0.5], ["Ge", "1d", 0, 0, 0.5], ["Ge", "2g", 0, 0.5, 0.875]], "relaxed_in": "r²SCAN", "starting_structure": "a calculated one from the Alexandria database"}, "ground_state": {"method": "r²SCAN", "program": "our DFT code", "energy_above_hull_meV_per_atom": 23, "magnetic_order": "none"}, "run_times": {"this_property": ["Our DFT code, r²SCAN single point with Bader charges (10 atoms, 432 k-points): 58 s on 4 vCPUs (AMD EPYC)."]}}